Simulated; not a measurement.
{"formula": "V3CrRu4", "space_group": "Pmmm", "property": "electric field gradients and quadrupole couplings", "method": {"name": "r²SCAN", "program": "dft", "known_error": "In our tests on 74 crystals, none a known magnet or with a U, 83 quadrupole couplings lay typically 10% from the measured ones, but small ones can be far off, and in four salts with nearly degenerate d orbitals Fe's Mössbauer splittings were mostly 1.6 to 3 times too large."}, "notes": ["The gradients are for atoms at rest. Vzz is the tensor's principal value of largest size. A coupling is the size of eQVzz/h, for the isotope's tabulated quadrupole moment Q (Stone, IAEA, INDC(NDS)-0833, 2021). A site's number counts its element's sites in the structure's order.", "The gradients are those of the magnetic state, whose order, uneven filling of the orbitals or slight distortion can give a site a gradient or an asymmetry that the structure's symmetry forbids. Where it makes a site's atoms differ, the largest is given. An NQR line leaves out the hyperfine field of that order, which would split it.", "The remaining notes are on the crystal's structure and ground state.", "r²SCAN puts the magnetic metals Cr, Fe and Co too low in energy beside many of their compounds, so one that has been made can seem unstable, most of all where that element is among its competing phases.", "r²SCAN can give a metal moments that are too large, or that the real one lacks, and can choose the wrong order."], "caution": "Some of these results are doubtful; see the notes after them.", "structure": {"cell": {"a": 3.01, "b": 4.243, "c": 8.417}, "sites": [["V", "1a", 0, 0, 0], ["V", "2r", 0, 0.5, 0.2573], ["Cr", "1c", 0, 0, 0.5], ["Ru", "1f", 0.5, 0.5, 0], ["Ru", "1h", 0.5, 0.5, 0.5], ["Ru", "2s", 0.5, 0, 0.2421]], "relaxed_in": "r²SCAN", "starting_structure": "a calculated one from the Alexandria database"}, "values": {"sites": {"V1": {"Vzz_1e21_V_per_m2": 0.98, "asymmetry": 0.55, "Vzz_axis": "along b", "isotope": "51V", "quadrupole_coupling_size_MHz": 1.23, "highest_NQR_line_MHz": 0.256}, "V2": {"Vzz_1e21_V_per_m2": -0.39, "asymmetry": 0.21, "Vzz_axis": "along a", "isotope": "51V", "quadrupole_coupling_size_MHz": 0.493, "highest_NQR_line_MHz": 0.105}, "Cr": {"Vzz_1e21_V_per_m2": 0.47, "asymmetry": 0.42, "isotope": "53Cr", "quadrupole_coupling_size_MHz": 1.71, "highest_NQR_line_MHz": 0.879}, "Ru1": {"Vzz_1e21_V_per_m2": 2.19, "asymmetry": 0.49, "isotope": "101Ru", "quadrupole_coupling_size_MHz": 24.3, "highest_NQR_line_MHz": 7.0}, "Ru2": {"Vzz_1e21_V_per_m2": -2.36, "asymmetry": 0.88, "isotope": "101Ru", "quadrupole_coupling_size_MHz": 26.3, "highest_NQR_line_MHz": 7.1}, "Ru3": {"Vzz_1e21_V_per_m2": 0.92, "asymmetry": 0.36, "isotope": "101Ru", "quadrupole_coupling_size_MHz": 10.3, "highest_NQR_line_MHz": 3.01}}}, "ground_state": {"method": "r²SCAN", "program": "dft", "energy_above_hull_meV_per_atom": 43, "magnetic_order": "ferromagnetic"}, "notes_on_the_results": {"notes": ["By Löwdin's projections, V1's d orbitals hold 3.80 electrons, and dxy + dx²−y² − (dxz + dyz)/2 − dz² is +0.03, with z along the axis of Vzz; V2's d orbitals hold 3.79 electrons, and dxy + dx²−y² − (dxz + dyz)/2 − dz² is −0.02, with z along the axis of Vzz. These counts move charge from anions to cations, so they compare only between sites with like neighbours, and to about 0.03 electron. A positive imbalance makes Vzz more positive, but uneven p orbitals, which aren't counted, often outweigh it.", "At Cr, Ru1, Ru2 and Ru3, a coarser mesh of k-points may change the gradient by up to a quarter, or by 0.04 × 10²¹ V/m² where it is small.", "Where the asymmetry is near 1, Vzz's sign and axis say little."]}, "run_times": {"this_property": ["r²SCAN single point with electric field gradients, 2 runs (8 atoms, spin-polarised): 55 s (1,728 k-points) and 67 s (3,528 k-points) on 16 vCPUs (AMD EPYC).", "r²SCAN single point (8 atoms, 768 k-points, spin-polarised): 36 s on 16 vCPUs (AMD EPYC).", "Together these used 42 vCPU-minutes."]}}